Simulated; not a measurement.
{"series": "A free film of a compound in the phase tetragonal (P4₂/nmc) with (100) faces, 8 layers of cations thick, in a 2×1 cell, at its crystal's own lattice, bare", "what_changes": "the compound", "about": "These values are gathered from the members' own records, and the series may have further members that aren't given here. A pair of members is compared in the methods that have both. The methods disagree on it if two put it in opposite orders, each by more than any stated margin, and it's otherwise too close to tell if one is within that margin. Signs are counted likewise. A percentage is null where the mean size is within the margin. Agreement between methods doesn't show that they're right.", "quantities": [{"quantity": "the mean surface energy of its two faces, in J/m²", "methods_and_checks": ["Single points, in VASP unless another code is named, on r²SCAN+rVV10 structures that the learned potential PET-MAD searched, at 0 K with static nuclei. One-shot HSE06 is HSE06's energy and levels on r²SCAN+rVV10's orbitals, without self-consistency. r²SCAN+rVV10's bare surface energies, as means over Wulff shapes, against 17 measured on oxides, nearly all by calorimetry on powders: 28% off on average (our mark is 25%), and 7 are too large in size; the changes between them are 79% off (mark 50%), and 37 of 49 go the right way. This missed our marks. The measurements disagree too: monoclinic ZrO2 has 3.45 J/m² by its heat of solution (Radha et al., 2009), and 1.93 by that of adsorbing water (Drazin and Castro, 2015). r²SCAN+rVV10's shifts of the outer atoms, against 18 from diffraction on TiO2, Al2O3, MgO and ZnO: 64% off on average (our mark is 40%), and 12 are too large in size; 16 of 18 have the right sign. This missed our marks. A search with twice the effort, from another seed, found a lower form, by over 0.02 J/m², in 0 of 40 bare films that keep their phase. The largest gain was 0.00 J/m², or 0% of their mean surface energy. The records give the forms so found, but a film with no such start may have missed as much."], "members": [{"member": "HfO2", "note": "A film that we count as having left this phase is 0.50 J/m² lower in r²SCAN+rVV10. Any faces with which it leaves its phase are passed over, so its faces needn't be those that it has at other thicknesses.", "r²SCAN+rVV10": 2.08, "r²SCAN": 1.798, "PBEsol": 1.698, "LDA": 1.999, "one-shot HSE06": 1.653}, {"member": "ZrO2", "note": "A film that we count as having left this phase is 0.38 J/m² lower in r²SCAN+rVV10. Any faces with which it leaves its phase are passed over, so its faces needn't be those that it has at other thicknesses.", "r²SCAN+rVV10": 1.925, "r²SCAN": 1.668, "PBEsol": 1.582, "LDA": 1.873, "one-shot HSE06": 1.556}, {"member": "Hf0.5Zr0.5O2", "note": "A film that we count as having left this phase is 0.35 J/m² lower in r²SCAN+rVV10. Any faces with which it leaves its phase are passed over, so its faces needn't be those that it has at other thicknesses.", "r²SCAN+rVV10": 1.901, "r²SCAN": 1.646, "PBEsol": 1.549, "LDA": 1.832, "one-shot HSE06": 1.543}], "agreement": {"margin": 0.02, "all methods": {"on_each_member's_sign": {"agree": 3, "disagree": 0}, "on_each_pair's_order": {"agree": 2, "disagree": 0, "too_close_to_tell": 1}}, "r²SCAN against r²SCAN+rVV10": {"on_each_member's_sign": {"agree": 3, "disagree": 0}, "on_each_pair's_order": {"agree": 3, "disagree": 0}, "mean_difference": -0.265, "mean_absolute_difference_as_percent_of_the_mean_size": 13.4, "mean_absolute_difference_in_changes_between_members_as_percent_of_their_mean_size": 15.1}, "PBEsol against r²SCAN+rVV10": {"on_each_member's_sign": {"agree": 3, "disagree": 0}, "on_each_pair's_order": {"agree": 3, "disagree": 0}, "mean_difference": -0.359, "mean_absolute_difference_as_percent_of_the_mean_size": 18.2, "mean_absolute_difference_in_changes_between_members_as_percent_of_their_mean_size": 21.8}, "LDA against r²SCAN+rVV10": {"on_each_member's_sign": {"agree": 3, "disagree": 0}, "on_each_pair's_order": {"agree": 3, "disagree": 0}, "mean_difference": -0.0673, "mean_absolute_difference_as_percent_of_the_mean_size": 3.4, "mean_absolute_difference_in_changes_between_members_as_percent_of_their_mean_size": 16.2}, "one-shot HSE06 against r²SCAN+rVV10": {"on_each_member's_sign": {"agree": 3, "disagree": 0}, "on_each_pair's_order": {"agree": 2, "disagree": 0, "too_close_to_tell": 1}, "mean_difference": -0.385, "mean_absolute_difference_as_percent_of_the_mean_size": 19.5, "mean_absolute_difference_in_changes_between_members_as_percent_of_their_mean_size": 38.5}}}, {"quantity": "the film's energy over the compound's usual crystal, in meV per cation", "methods_and_checks": ["Single points, in VASP unless another code is named, on r²SCAN+rVV10 structures that the learned potential PET-MAD searched, at 0 K with static nuclei. One-shot HSE06 is HSE06's energy and levels on r²SCAN+rVV10's orbitals, without self-consistency. r²SCAN+rVV10's bare surface energies, as means over Wulff shapes, against 17 measured on oxides, nearly all by calorimetry on powders: 28% off on average (our mark is 25%), and 7 are too large in size; the changes between them are 79% off (mark 50%), and 37 of 49 go the right way. This missed our marks. The measurements disagree too: monoclinic ZrO2 has 3.45 J/m² by its heat of solution (Radha et al., 2009), and 1.93 by that of adsorbing water (Drazin and Castro, 2015). r²SCAN+rVV10's shifts of the outer atoms, against 18 from diffraction on TiO2, Al2O3, MgO and ZnO: 64% off on average (our mark is 40%), and 12 are too large in size; 16 of 18 have the right sign. This missed our marks. A search with twice the effort, from another seed, found a lower form, by over 0.02 J/m², in 0 of 40 bare films that keep their phase. The largest gain was 0.00 J/m², or 0% of their mean surface energy. The records give the forms so found, but a film with no such start may have missed as much."], "members": [{"member": "HfO2", "note": "A film that we count as having left this phase is 0.50 J/m² lower in r²SCAN+rVV10. Any faces with which it leaves its phase are passed over, so its faces needn't be those that it has at other thicknesses.", "r²SCAN+rVV10": 724.6, "r²SCAN": 663.4, "PBEsol": 621.9, "LDA": 688.0, "one-shot HSE06": 629.7}, {"member": "ZrO2", "note": "A film that we count as having left this phase is 0.38 J/m² lower in r²SCAN+rVV10. Any faces with which it leaves its phase are passed over, so its faces needn't be those that it has at other thicknesses.", "r²SCAN+rVV10": 622.7, "r²SCAN": 566.5, "PBEsol": 540.6, "LDA": 601.5, "one-shot HSE06": 550.8}, {"member": "Hf0.5Zr0.5O2", "note": "A film that we count as having left this phase is 0.35 J/m² lower in r²SCAN+rVV10. Any faces with which it leaves its phase are passed over, so its faces needn't be those that it has at other thicknesses.", "r²SCAN+rVV10": 644.7, "r²SCAN": 589.9, "PBEsol": 555.0, "LDA": 614.7, "one-shot HSE06": 572.1}], "agreement": {"margin": 3.0, "all methods": {"on_each_member's_sign": {"agree": 3, "disagree": 0}, "on_each_pair's_order": {"agree": 3, "disagree": 0}}, "r²SCAN against r²SCAN+rVV10": {"on_each_member's_sign": {"agree": 3, "disagree": 0}, "on_each_pair's_order": {"agree": 3, "disagree": 0}, "mean_difference": -57.4, "mean_absolute_difference_as_percent_of_the_mean_size": 8.6, "mean_absolute_difference_in_changes_between_members_as_percent_of_their_mean_size": 6.3}, "PBEsol against r²SCAN+rVV10": {"on_each_member's_sign": {"agree": 3, "disagree": 0}, "on_each_pair's_order": {"agree": 3, "disagree": 0}, "mean_difference": -91.5, "mean_absolute_difference_as_percent_of_the_mean_size": 13.8, "mean_absolute_difference_in_changes_between_members_as_percent_of_their_mean_size": 20.2}, "LDA against r²SCAN+rVV10": {"on_each_member's_sign": {"agree": 3, "disagree": 0}, "on_each_pair's_order": {"agree": 3, "disagree": 0}, "mean_difference": -29.3, "mean_absolute_difference_as_percent_of_the_mean_size": 4.4, "mean_absolute_difference_in_changes_between_members_as_percent_of_their_mean_size": 15.1}, "one-shot HSE06 against r²SCAN+rVV10": {"on_each_member's_sign": {"agree": 3, "disagree": 0}, "on_each_pair's_order": {"agree": 3, "disagree": 0}, "mean_difference": -79.8, "mean_absolute_difference_as_percent_of_the_mean_size": 12.0, "mean_absolute_difference_in_changes_between_members_as_percent_of_their_mean_size": 22.6}}}, {"quantity": "the film's gap, in eV", "methods_and_checks": ["Single points, in VASP unless another code is named, on r²SCAN+rVV10 structures that the learned potential PET-MAD searched, at 0 K with static nuclei. One-shot HSE06 is HSE06's energy and levels on r²SCAN+rVV10's orbitals, without self-consistency. The crystals' ionisation energies in HSE06, one-shot or self-consistent, against 9 from photoemission on oxides and GaN: 7% off on average (our mark is 10%), and 3 are too large in size; the changes between them are 71% off (mark 50%), and 24 of 27 go the right way. This missed our marks. A search with twice the effort, from another seed, found a lower form, by over 0.02 J/m², in 0 of 40 bare films that keep their phase. The largest gain was 0.00 J/m², or 0% of their mean surface energy. The records give the forms so found, but a film with no such start may have missed as much. One-shot gaps are wider than self-consistent ones by 10% in TiO2, 32% in CeO2, and within 5% of them in our other compounds that had both."], "members": [{"member": "HfO2", "note": "A film that we count as having left this phase is 0.50 J/m² lower in r²SCAN+rVV10. Any faces with which it leaves its phase are passed over, so its faces needn't be those that it has at other thicknesses.", "r²SCAN+rVV10": 2.84, "one-shot HSE06": 4.08}, {"member": "ZrO2", "note": "A film that we count as having left this phase is 0.38 J/m² lower in r²SCAN+rVV10. Any faces with which it leaves its phase are passed over, so its faces needn't be those that it has at other thicknesses.", "r²SCAN+rVV10": 3.01, "one-shot HSE06": 4.28}, {"member": "Hf0.5Zr0.5O2", "note": "A film that we count as having left this phase is 0.35 J/m² lower in r²SCAN+rVV10. Any faces with which it leaves its phase are passed over, so its faces needn't be those that it has at other thicknesses.", "r²SCAN+rVV10": 3.65, "one-shot HSE06": 4.86}], "agreement": {"margin": 0.05, "one-shot HSE06 against r²SCAN+rVV10": {"on_each_member's_sign": {"agree": 3, "disagree": 0}, "on_each_pair's_order": {"agree": 3, "disagree": 0}, "mean_difference": 1.24, "mean_absolute_difference_as_percent_of_the_mean_size": 39.2, "mean_absolute_difference_in_changes_between_members_as_percent_of_their_mean_size": 7.4}}}, {"quantity": "the crystal's ionisation energy through the film's faces, as their mean, in eV", "methods_and_checks": ["Single points, in VASP unless another code is named, on r²SCAN+rVV10 structures that the learned potential PET-MAD searched, at 0 K with static nuclei. One-shot HSE06 is HSE06's energy and levels on r²SCAN+rVV10's orbitals, without self-consistency. The crystals' ionisation energies in HSE06, one-shot or self-consistent, against 9 from photoemission on oxides and GaN: 7% off on average (our mark is 10%), and 3 are too large in size; the changes between them are 71% off (mark 50%), and 24 of 27 go the right way. This missed our marks. A search with twice the effort, from another seed, found a lower form, by over 0.02 J/m², in 0 of 40 bare films that keep their phase. The largest gain was 0.00 J/m², or 0% of their mean surface energy. The records give the forms so found, but a film with no such start may have missed as much. One-shot gaps are wider than self-consistent ones by 10% in TiO2, 32% in CeO2, and within 5% of them in our other compounds that had both."], "members": [{"member": "HfO2", "note": "A film that we count as having left this phase is 0.50 J/m² lower in r²SCAN+rVV10. Any faces with which it leaves its phase are passed over, so its faces needn't be those that it has at other thicknesses.", "r²SCAN+rVV10": 7.95, "one-shot HSE06": 8.65}, {"member": "ZrO2", "note": "A film that we count as having left this phase is 0.38 J/m² lower in r²SCAN+rVV10. Any faces with which it leaves its phase are passed over, so its faces needn't be those that it has at other thicknesses.", "r²SCAN+rVV10": 7.68, "one-shot HSE06": 8.4}, {"member": "Hf0.5Zr0.5O2", "note": "A film that we count as having left this phase is 0.35 J/m² lower in r²SCAN+rVV10. Any faces with which it leaves its phase are passed over, so its faces needn't be those that it has at other thicknesses.", "r²SCAN+rVV10": 7.22, "one-shot HSE06": 7.92}], "agreement": {"margin": 0.05, "one-shot HSE06 against r²SCAN+rVV10": {"on_each_member's_sign": {"agree": 3, "disagree": 0}, "on_each_pair's_order": {"agree": 3, "disagree": 0}, "mean_difference": 0.707, "mean_absolute_difference_as_percent_of_the_mean_size": 9.3, "mean_absolute_difference_in_changes_between_members_as_percent_of_their_mean_size": 2.7}}}, {"quantity": "the mean surface stress, in N/m", "methods_and_checks": ["Single points, in VASP unless another code is named, on r²SCAN+rVV10 structures that the learned potential PET-MAD searched, at 0 K with static nuclei. One-shot HSE06 is HSE06's energy and levels on r²SCAN+rVV10's orbitals, without self-consistency. It hasn't been checked against measurements. A search with twice the effort, from another seed, found a lower form, by over 0.02 J/m², in 0 of 40 bare films that keep their phase. The largest gain was 0.00 J/m², or 0% of their mean surface energy. The records give the forms so found, but a film with no such start may have missed as much."], "members": [{"member": "HfO2", "note": "A film that we count as having left this phase is 0.50 J/m² lower in r²SCAN+rVV10. Any faces with which it leaves its phase are passed over, so its faces needn't be those that it has at other thicknesses.", "r²SCAN+rVV10": 4.4}, {"member": "ZrO2", "note": "A film that we count as having left this phase is 0.38 J/m² lower in r²SCAN+rVV10. Any faces with which it leaves its phase are passed over, so its faces needn't be those that it has at other thicknesses.", "r²SCAN+rVV10": 3.68}, {"member": "Hf0.5Zr0.5O2", "note": "A film that we count as having left this phase is 0.35 J/m² lower in r²SCAN+rVV10. Any faces with which it leaves its phase are passed over, so its faces needn't be those that it has at other thicknesses.", "r²SCAN+rVV10": 5.16}]}]}